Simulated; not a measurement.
{"formula": "Ca2VN3", "space_group": "C2/c", "property": "lattice thermal conductivity", "of": {"temperature_K": 600}, "method": {"name": "the phonons' Boltzmann equation with three-phonon, four-phonon and isotope scattering, and wave-like tunnelling between branches, on forces from r²SCAN", "program": "The DFT code, phono3py 4.13 and FourPhonon 1.3, with our own scripts for the force constants", "known_error": "In our test of r²SCAN near 300 K on 7 crystals with such strongly damped phonons, it was typically a factor of 1.4 from the measured value, and mostly too low."}, "notes": ["The conductivity is a mean over directions, for the perfect lattice as it is at 0 K, whether or not that survives to this temperature.", "The force constants were fitted to the forces in 70 randomly displaced supercells, with Born charges found by perturbation theory with r²SCAN.", "The strongest bonds set the cubic forces' share, which says little of a loosely held atom.", "The carriers' medians are weighted by the heat that each mode carries, and that of the free path needn't be the product of the other two. These medians follow whichever modes still carry the heat, so more scattering can raise them.", "Branches are counted from the lowest at each wavevector.", "The phonons' mesh has 270 wavevectors, and a listed mode's share of the heat is that of all its equivalent wavevectors together. The modes nearest Γ also stand for the longer waves that the mesh misses, so their shares, and those of the lowest frequencies, depend on the mesh. The four-phonon rates are sampled at random, so the lifetime and share of a mode that is scattered mostly that way can be far off.", "Tunnelling between branches is in the conductivity, and is left out of the shares of the heat and of the medians.", "The grains' walls are taken to scatter every phonon. The values by axis within one grain have the bulk crystal's tunnelling.", "An element's sites are numbered in the order in which the structure lists them.", "Wavevectors q are in the reciprocal axes of the conventional cell.", "The remaining notes are on the crystal's structure and ground state.", "The gap in r²SCAN is typically 20 to 30% too narrow, by our tests."], "caution": "Some of these results are doubtful; see the notes after them.", "structure": {"cell": {"a": 5.579, "b": 10.386, "c": 11.581, "beta": 92.18}, "sites": [["Ca", "8f", 0.2287, 0.1127, 0.4229], ["Ca", "8f", 0.2409, 0.2029, 0.8526], ["V", "8f", 0.2338, 0.4999, 0.8378], ["N", "4e", 0, 0.0061, 0.25], ["N", "4e", 0, 0.5879, 0.25], ["N", "8f", 0.1777, 0.3371, 0.371], ["N", "8f", 0.2163, 0.0924, 0.0381]], "relaxed_in": "r²SCAN", "starting_structure": "a measured one from the Crystallography Open Database"}, "values": {"conductivity_W_per_m_K": 2.1, "conductivity_by_axis_W_per_m_K": {"a": 2.2, "b": 1.9, "c": 2.1}, "isotopically_pure_conductivity_W_per_m_K": 2.1, "conductivity_in_100_nm_grains_W_per_m_K": 1.9, "conductivity_by_axis_within_one_100_nm_grain_W_per_m_K": {"a": 2.0, "b": 1.7, "c": 1.9}, "frequency_below_which_heat_is_carried_in_100_nm_grains_cm-1": {"50%": 93, "90%": 397}, "percent_of_heat_by_the_lowest_three_branches_in_100_nm_grains": 50, "lattice_thermal_diffusivity_mm2_per_s": 0.76, "isochoric_heat_capacity_MJ_per_m3_K": 2.73, "heat_carriers": {"median_free_path_nm": 4.7, "median_speed_km_per_s": 3.2, "median_lifetime_ps": 1.4, "percent_of_heat_capacity_that_carries_half_the_heat": 0.97}, "frequency_below_which_heat_is_carried_cm-1": {"50%": 82, "90%": 375}, "percent_of_heat_by_frequency_cm-1": {"0 to 100": 59, "100 to 200": 21, "200 to 300": 7, "300 to 400": 5, "400 to 500": 3, "500 to 600": 1, "over 600": 5}, "percent_of_heat_by_branch": {"1": 14, "2": 27, "3": 14, "4": 7, "5": 5, "6": 2, "7 to 72": 31}, "modes_that_carry_the_most_heat": [{"branch": 3, "at": "q = (1/9, 0, 0)", "equivalent_wavevectors": 2, "frequency_cm-1": 44, "speed_km_per_s": 6.2, "lifetime_ps": 8.3, "percent_of_heat": 3.5}, {"branch": 3, "at": "q = (0, 1/5, 0)", "equivalent_wavevectors": 2, "frequency_cm-1": 49, "speed_km_per_s": 7.4, "lifetime_ps": 5.8, "percent_of_heat": 3.3}, {"branch": 2, "at": "q = (0, 1/5, 0)", "equivalent_wavevectors": 2, "frequency_cm-1": 27, "speed_km_per_s": 4.2, "lifetime_ps": 16, "percent_of_heat": 3.0}, {"branch": 2, "at": "q = (1/9, 0, 0)", "equivalent_wavevectors": 2, "frequency_cm-1": 26, "speed_km_per_s": 4.2, "lifetime_ps": 15, "percent_of_heat": 2.9}, {"branch": 2, "at": "q = (0, 0, 1/3)", "equivalent_wavevectors": 2, "frequency_cm-1": 41, "speed_km_per_s": 4.2, "lifetime_ps": 7.3, "percent_of_heat": 2.4}, {"branch": 2, "at": "q = (1/9, 1/5, 0)", "equivalent_wavevectors": 4, "frequency_cm-1": 38, "speed_km_per_s": 3.9, "lifetime_ps": 7.4, "percent_of_heat": 2.2}, {"branch": 2, "at": "q = (0, 1/5, 1/3)", "equivalent_wavevectors": 4, "frequency_cm-1": 54, "speed_km_per_s": 4.4, "lifetime_ps": 4.1, "percent_of_heat": 2.1}, {"branch": 3, "at": "q = (1/9, 1/5, 0)", "equivalent_wavevectors": 4, "frequency_cm-1": 60, "speed_km_per_s": 6.1, "lifetime_ps": 2.6, "percent_of_heat": 1.9}], "heat_capacity_weighted_anharmonic_linewidth_percent_of_frequency": 4.9, "cubic_forces_at_classical_thermal_displacements_percent_of_harmonic": 18, "four_phonon_percent_of_heat_carrying_phonons_scattering": 15, "tunnelling_percent_of_conductivity": 38}, "ground_state": {"method": "r²SCAN", "program": "dft", "energy_above_hull_meV_per_atom": 0, "magnetic_order": "none"}, "notes_on_the_results": {"notes": ["The conductivity would be 12% higher without four-phonon scattering, and unchanged in the relaxation-time approximation.", "Our own correction for the longest sound waves, which phono3py's mesh samples poorly, gives 8% of the conductivity.", "Tunnelling isn't calculated again for the mean values without four-phonon scattering, with one isotope of each element and in grains, but is held at 0.79 W/(m K).", "By the fitted force constants, the lowest optical mode at Γ is 80 cm⁻¹, moving the atoms mostly along a, with 45% of its kinetic energy on Ca (31% on Ca1 and 13% on Ca2), 32% on V and 24% on N; and the lowest mode of the waves that double the cell, at q = (0, 0, 1/2), is 55 cm⁻¹, moving the atoms mostly along a, with 48% of its kinetic energy on Ca (26% on Ca1 and 22% on Ca2), 29% on V and 22% on N.", "At 600 K its phonons are strongly damped. Heat then also shifts their frequencies, which is left out, and can change the value by a third or more.", "A separate calculation of its harmonic spectrum, by frozen waves, found no imaginary mode at its own wavevectors."]}, "run_times": {"this_property": ["Drawing of randomly displaced supercells: 3 s on 4 vCPUs (AMD EPYC).", "r²SCAN single point, 72 runs: from 10 s (72 atoms, 4 k-points) to 47 s (120 atoms, 6 k-points) on 16 vCPUs, summing to 25 min.", "r²SCAN single point, 2 runs (72 atoms, 3 k-points): 23 to 24 s each on 4 vCPUs (AMD EPYC).", "r²SCAN DFPT permittivity and Born charges with their ground state (24 atoms, 50 k-points, further k-points of its own for the field's response): 43 s on 16 vCPUs (AMD EPYC).", "phono3py and FourPhonon, phonon Boltzmann transport with three-phonon scattering and randomly sampled four-phonon processes, after a fit of force constants to given forces (24 atoms, 270 three-phonon q-points): 9.3 min on 16 vCPUs (AMD EPYC).", "Together these used 9.3 vCPU-hours."]}}